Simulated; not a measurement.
{"formula": "Mn2C", "space_group": "Pbcn", "property": "relaxed structure and formation energy", "method": {"name": "r²SCAN", "program": "dft", "known_error": "On magnetic metals in our tests, it missed measured formation enthalpies by 0.08 eV per atom and volumes by 2% on average. Its competing phases and elements may have used one too. Put on one zero, their energies agreed within 0.13 meV per atom in nine of ten, but about one magnetic run in fifty ended in another state."}, "notes": ["A learned potential took the relaxation's first steps, and DFT finished it. No distortion of lower symmetry was looked for, except any that an order of spins or orbitals brings, so the crystal may be unstable against one.", "The hull is built from a list of measured and predicted phases of these elements, in the same method. Most of those were relaxed by a learned potential and then loosely by DFT, which in a few left the potential's cell as it was.", "In our tests the cohesive energies of 22 transition metals missed by 0.4 eV per atom on average, and a compound carries its elements' errors in proportion.", "The states at the Fermi level are averaged over about 0.1 eV.", "r²SCAN can give a metal moments that are too large, or that the real one lacks, and can choose the wrong order."], "structure": {"cell": {"a": 4.498, "b": 5.619, "c": 4.98}, "sites": [["Mn", "8d", 0.2608, 0.121, 0.0841], ["C", "4c", 0, 0.3633, 0.25]], "relaxed_in": "r²SCAN", "before_relaxation": {"source": "a calculated one from the Open Quantum Materials Database", "space_group": "Pbcn", "cell": {"a": 4.406, "b": 5.477, "c": 4.88}, "sites": [["Mn", "8d", 0.2476, 0.1126, 0.0771], ["C", "4c", 0, 0.363, 0.25]]}}, "values": {"formation_energy_eV_per_atom": -0.052, "energy_above_hull_meV_per_atom": 25, "cohesive_energy_eV_per_atom": 4.74, "band_gap_eV": 0.0, "states_at_fermi_level_per_eV_per_atom": 0.52, "unenhanced_sommerfeld_coefficient_mJ_per_K2_per_mol_of_atoms": 1.22, "density_g_per_cm3": 6.43, "volume_Å3_per_atom": 10.49, "magnetic_order": "ferromagnetic", "kind_of_order_is_decided_in_this_method": true, "net_moment_μB_per_formula_unit": 5.34, "dimensions_of_bonding": 3, "is_polar": false, "nearest_neighbours_Å": {"Mn–C": 1.98}, "neighbours": {"Mn": "3 C at 1.98 Å and 12 Mn at 2.68 to 2.88 Å", "C": "6 Mn at 1.98 Å [CMn₆ octahedron, angles 85 to 93°]"}, "lowest_mixture_of_other_formulas": [{"formula": "Mn4C", "space_group": "Pm-3m", "share_of_atoms": 0.833, "formation_energy_eV_per_atom": -0.076, "structure_is_from": "our own calculations"}, {"formula": "C", "share_of_atoms": 0.167}], "energy_above_that_mixture_meV_per_atom": 11}, "notes_on_the_results": {"notes": ["The formation energy is relative to antiferromagnetic δ-Mn (lower in r²SCAN than its usual form) and graphite.", "The crystal lies 25 meV per atom above another structure of this formula, one built by analogy with a form of Fe₂C, in space group Pnnm. That structure has a formation energy of −0.077 eV per atom and 10.5 Å³ per atom, and is listed with 6 atoms in its primitive cell. On its own mesh of k-points, that structure's gap is zero in r²SCAN.", "The relaxed crystal is itself among the listed phases, one built by analogy with a form of V₂C."]}, "run_times": {"relaxation_and_ground_state": ["The learned potential PET-OMat, first guess at the structure, which DFT may not use (12 atoms): 8 s on 4 vCPUs (Intel Xeon).", "r²SCAN single point, 4 runs (12 atoms): from 10 s (360 k-points, light settings) to 31 s (300 k-points, spin-polarised, light settings) on 4 vCPUs (AMD EPYC), summing to 74 s.", "r²SCAN single point, 16 runs (spin-polarised): from 6 s (12 atoms, 300 k-points, light settings) to 20 s (12 atoms, 672 k-points) on 16 vCPUs, summing to 2.9 min.", "r²SCAN relaxation, 3 runs (12 atoms, spin-polarised): from 20 s (336 k-points, 7 steps) to 30 s (300 k-points, 8 steps) on 16 vCPUs, summing to 72 s.", "r²SCAN single point with band energies (12 atoms, 672 k-points, bands at 305 k-points, spin-polarised): 22 s on 16 vCPUs (AMD EPYC).", "Together these used 76 vCPU-minutes."]}}